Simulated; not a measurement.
{"formula": "Th3N4", "space_group": "R-3m", "property": "lattice thermal conductivity", "of": {"temperature_K": 300}, "method": {"name": "the phonons' Boltzmann equation with three-phonon, four-phonon and isotope scattering, and wave-like tunnelling between branches, on forces from r²SCAN", "program": "The DFT code, phono3py 4.13 and FourPhonon 1.3, with our own scripts for the force constants", "known_error": "In our test of r²SCAN near 300 K on 44 crystals that are bonded in three dimensions, it lay typically 13% above single crystals' measured values and 50% above polycrystals', and one in ten was off by a factor of 2."}, "notes": ["The conductivity is a mean over directions, for the perfect lattice as it is at 0 K, whether or not that survives to this temperature.", "The force constants were fitted to the forces in 114 randomly displaced supercells, with Born charges found by perturbation theory with r²SCAN.", "The strongest bonds set the cubic forces' share, which says little of a loosely held atom.", "The carriers' medians are weighted by the heat that each mode carries, and that of the free path needn't be the product of the other two. These medians follow whichever modes still carry the heat, so more scattering can raise them.", "Branches are counted from the lowest at each wavevector.", "The phonons' mesh has 1,521 wavevectors, and a listed mode's share of the heat is that of all its equivalent wavevectors together. The modes nearest Γ also stand for the longer waves that the mesh misses, so their shares, and those of the lowest frequencies, depend on the mesh.", "Tunnelling between branches is in the conductivity, and is left out of the shares of the heat and of the medians.", "The grains' walls are taken to scatter every phonon. The values by axis within one grain have the bulk crystal's tunnelling.", "An element's sites are numbered in the order in which the structure lists them.", "Wavevectors q are in the reciprocal axes of the conventional cell.", "The vibrations are calculated without spin–orbit coupling, which can shift them with such heavy atoms.", "The remaining notes are on the crystal's structure and ground state.", "The gap in r²SCAN is typically 20 to 30% too narrow, by our tests."], "values": {"conductivity_W_per_m_K": 5.5, "conductivity_by_axis_W_per_m_K": {"a": 5.9, "b": 5.9, "c": 4.5}, "isotopically_pure_conductivity_W_per_m_K": 5.5, "conductivity_in_100_nm_grains_W_per_m_K": 3.7, "conductivity_by_axis_within_one_100_nm_grain_W_per_m_K": {"a": 4.2, "b": 4.2, "c": 2.8}, "frequency_below_which_heat_is_carried_in_100_nm_grains_cm-1": {"50%": 69, "90%": 321}, "percent_of_heat_by_the_lowest_three_branches_in_100_nm_grains": 52, "lattice_thermal_diffusivity_mm2_per_s": 2.7, "isochoric_heat_capacity_MJ_per_m3_K": 2.05, "heat_carriers": {"median_free_path_nm": 28, "median_speed_km_per_s": 2.5, "median_lifetime_ps": 13, "percent_of_heat_capacity_that_carries_half_the_heat": 1.5}, "frequency_below_which_heat_is_carried_cm-1": {"50%": 50, "90%": 186}, "percent_of_heat_by_frequency_cm-1": {"0 to 50": 50, "50 to 100": 26, "100 to 150": 11, "150 to 200": 3, "200 to 250": 1, "250 to 300": 2, "300 to 350": 2, "350 to 400": 2, "over 400": 4}, "percent_of_heat_by_branch": {"1": 23, "2": 23, "3": 19, "4": 5, "5": 6, "6": 3, "7 to 21": 21}, "modes_that_carry_the_most_heat": [{"branch": 1, "at": "q = (1/13, 0, 0)", "equivalent_wavevectors": 6, "frequency_cm-1": 17, "speed_km_per_s": 2.8, "lifetime_ps": 120, "percent_of_heat": 5.1}, {"branch": 3, "at": "q = (1/13, 0, 0)", "equivalent_wavevectors": 6, "frequency_cm-1": 40, "speed_km_per_s": 5.2, "lifetime_ps": 30, "percent_of_heat": 4.6}, {"branch": 3, "at": "q = (1/13, 0, 1/3)", "equivalent_wavevectors": 6, "frequency_cm-1": 47, "speed_km_per_s": 5.2, "lifetime_ps": 32, "percent_of_heat": 4.0}, {"branch": 2, "at": "q = (0, 1/13, 1/3)", "equivalent_wavevectors": 6, "frequency_cm-1": 25, "speed_km_per_s": 2.8, "lifetime_ps": 90, "percent_of_heat": 3.3}, {"branch": 1, "at": "q = (0, 1/13, 1/3)", "equivalent_wavevectors": 6, "frequency_cm-1": 24, "speed_km_per_s": 2.7, "lifetime_ps": 69, "percent_of_heat": 2.3}, {"branch": 2, "at": "q = (1/13, 0, 0)", "equivalent_wavevectors": 6, "frequency_cm-1": 19, "speed_km_per_s": 2.7, "lifetime_ps": 53, "percent_of_heat": 2.1}, {"branch": 3, "at": "q = (0, 1/13, 1/3)", "equivalent_wavevectors": 6, "frequency_cm-1": 38, "speed_km_per_s": 4.3, "lifetime_ps": 20, "percent_of_heat": 1.7}, {"branch": 3, "at": "q = (0, 0, 1/3)", "equivalent_wavevectors": 2, "frequency_cm-1": 17, "speed_km_per_s": 4.1, "lifetime_ps": 110, "percent_of_heat": 1.7}], "heat_capacity_weighted_anharmonic_linewidth_percent_of_frequency": 3.3, "cubic_forces_at_classical_thermal_displacements_percent_of_harmonic": 12, "four_phonon_percent_of_heat_carrying_phonons_scattering": 10, "tunnelling_percent_of_conductivity": 6}, "structure": {"cell": {"a": 3.874, "c": 27.468}, "sites": [["Th", "3a", 0, 0, 0], ["Th", "6c", 0, 0, 0.2219], ["N", "6c", 0, 0, 0.1325], ["N", "6c", 0, 0, 0.377]], "relaxed_in": "r²SCAN", "starting_structure": "a measured one from the Crystallography Open Database"}, "ground_state": {"method": "r²SCAN", "program": "dft", "energy_above_hull_meV_per_atom": 0, "magnetic_order": "none"}, "notes_on_the_results": {"notes": ["The conductivity would be 11% higher without four-phonon scattering, and unchanged in the relaxation-time approximation.", "Our own correction for the longest sound waves, which phono3py's mesh samples poorly, gives 11% of the conductivity.", "Tunnelling isn't calculated again for the mean values without four-phonon scattering, with one isotope of each element and in grains, but is held at 0.32 W/(m K).", "By the fitted force constants, the lowest optical mode at Γ is 62 cm⁻¹, moving the atoms mostly perpendicular to c, with 97% of its kinetic energy on Th (64% on Th1 and 33% on Th2); and the lowest mode of the waves that double the cell, at q = (0, 0, 3/2), is 38 cm⁻¹, moving the atoms mostly perpendicular to c, with 95% of its kinetic energy on Th (95% on Th2). Under 40 cm⁻¹ the fit can be off by tens of cm⁻¹, and can hide a weak instability.", "A separate calculation of its harmonic spectrum, by frozen waves, found no imaginary mode at its own wavevectors."]}, "run_times": {"this_property": ["Drawing of randomly displaced supercells: 1 s on 4 vCPUs (Intel Xeon).", "r²SCAN single point, 110 runs: from 16 s (21 atoms, 18 k-points) to 42 s (35 atoms, 12 k-points) on 4 vCPUs (AMD EPYC), summing to 54 min.", "r²SCAN single point, 8 runs: from 14 s (21 atoms, 48 k-points) to 27 s (35 atoms, 36 k-points) on 16 vCPUs (AMD EPYC), summing to 2.4 min.", "r²SCAN DFPT permittivity and Born charges with their ground state (7 atoms, 121 k-points, further k-points of its own for the field's response): 20 s on 4 vCPUs (AMD EPYC).", "phono3py and FourPhonon, phonon Boltzmann transport with three-phonon scattering and randomly sampled four-phonon processes, after a fit of force constants to given forces (7 atoms, 1,521 three-phonon q-points): 3.7 min on 16 vCPUs (AMD EPYC).", "Together these used 5.2 vCPU-hours."]}}